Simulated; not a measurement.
{"formula": "Y2O2S", "space_group": "P-3m1", "property": "self-trapping of a carrier as a small polaron", "of": {"carrier": "hole"}, "method": {"name": "r²SCAN supercell at one k-point, searched from several distortions in PBEsol, with the carrier's self-interaction avoided by taking its energy from an orbital of the distorted, neutral cell and its forces from a run with a twentieth of it, and corrected for the cell's size", "program": "VASP 6.6.1, with our DFT code for the permittivities, and pydefect 0.10.1 for the correction", "known_error": "In 34 cases in oxides and halides, of which only three were free holes, it agreed with measurement on whether a carrier traps itself."}, "notes": ["A starting distortion around a single atom was calculated for S and O, and for no other element.", "The remaining notes are on the crystal's structure and ground state.", "The gap in r²SCAN is typically 20 to 30% too narrow, by our tests."], "caution": "Some of these results are doubtful; see the notes after them.", "values": {"trapping_energy_eV": 0.0}, "structure": {"cell": {"a": 3.792, "c": 6.6}, "sites": [["Y", "2d", "1/3", "2/3", 0.2831], ["O", "2d", "1/3", "2/3", 0.6292], ["S", "1a", 0, 0, 0]], "relaxed_in": "r²SCAN", "starting_structure": "a calculated one from the Materials Project"}, "ground_state": {"method": "r²SCAN", "program": "our DFT code", "energy_above_hull_meV_per_atom": 0, "magnetic_order": "none"}, "notes_on_the_results": {"notes": ["The supercell has 60 atoms, and its images lie 10.1 Å apart. In that cell, at one mean-value k-point, away from Γ, VASP relaxed four starting distortions with PBEsol, and then with r²SCAN the lowest that stayed localised and the likeliest that didn't. In r²SCAN, at that k-point, the undistorted cell's highest filled orbital is 71% on S, 15% on Y and 15% on O, counting only what lies within spheres about the atoms.", "No self-trapped hole was found. Held on a pair of S that were 3.79 Å apart, it costs 0.02 eV more than a free hole at the valence-band top, and is on the verge of spreading out. So the trapping energy is given as 0, though that cost is within this method's error. A large polaron, wider than the cell, isn't ruled out."]}, "run_times": {"this_property": ["Our DFT code, r²SCAN single point (5 atoms, 144 k-points): 5 s on 4 vCPUs (Intel Xeon).", "Our DFT code, r²SCAN DFPT Γ-point phonons, permittivity and Born charges with their ground state (5 atoms, 144 k-points, further k-points of its own for the field's response): 19 s on 4 vCPUs (AMD EPYC).", "pydefect, finite-size charge corrections, 6 runs: 2 to 3 s each on 4 vCPUs (Intel Xeon), summing to 17 s."]}}